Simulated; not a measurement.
{"formula": "URu2Si2", "space_group": "I4/mmm", "property": "relaxed structure and ground state", "method": {"name": "revPBE+D3", "program": "dft", "in_general": "The crystal is relaxed with density functional theory in a plane-wave PAW code, using revPBE+D3, with spin. That is revPBE, a GGA functional, with the D3(BJ) correction for dispersion forces. DFT starts from a learned potential's guess (PET-MAD or PET-OMat) where that lies near the starting structure, and from the starting structure too where the guess goes far. A few collinear magnetic orders are tried wherever a moment survives, and the relaxation keeps the starting symmetry unless such an order lowers it. All this is at 0 K, for perfectly ordered crystals, without zero-point energy, spin–orbit coupling or a Hubbard U.", "caveats": ["The moments on uranium are the spins alone, without the orbital moment, which opposes the spin and is usually as large or larger. The real moments on uranium, and their order, may be quite different, and in many such metals they vanish.", "Spin–orbit coupling, which is left out, splits the 5f bands of uranium, and DFT can miss strong correlation in them, so the real states at the Fermi level may be quite different."]}, "notes": ["The moments on uranium are the spins alone, without the orbital moment, which opposes the spin and is usually as large or larger. The real moments on uranium, and their order, may be quite different, and in many such metals they vanish.", "Uranium has no stable isotope, so this crystal is radioactive."], "structure": {"cell": {"a": 4.088, "c": 9.425}, "sites": [["U", "2a", 0, 0, 0], ["Ru", "4d", 0, 0.5, 0.25], ["Si", "4e", 0, 0, 0.3753]], "relaxed_in": "revPBE+D3", "starting_structure": "a measured one from the Crystallography Open Database", "before_relaxation": {"space_group": "I4/mmm", "cell": {"a": 4.13, "c": 9.6}, "sites": [["U", "2a", 0, 0, 0], ["Ru", "4d", 0, 0.5, 0.25], ["Si", "4e", 0, 0, 0.371]]}}, "values": {"volume_Å3_per_atom": 15.75, "density_g_per_cm3": 10.46, "formation_energy_eV_per_atom": -0.683, "band_gap_eV": 0.0, "magnetic_order": "antiferromagnetic", "net_spin_moment_μB_per_formula_unit": 0.0, "largest_atomic_spin_moment_μB": 1.69}, "measured": ["Measured at an unlisted temperature: a = 4.130 Å and c = 9.600 Å (Burlet et al., Journal of Magnetism and Magnetic Materials 108, 202, 1992; COD 1539916). The relaxed volume is 3.8% smaller. In the measured cell, the relaxed fractional coordinates put every atom within 0.05 Å of its measured place. One Si atom's nearest Si in the measured crystal lies at 2.48 Å, and in the relaxed one those two lie 2.35 Å apart. Either the calculation or the measurement may be at fault, since published coordinates are often much less sure than the cell."], "notes_on_the_results": {"notes": ["Relaxed URu₂Si₂: space group I4/mmm, 5 atoms in the primitive cell, 15.75 Å³ per atom, 10.46 g/cm³", "Neighbours: U has 8 Ru at 3.12 Å and 8 Si at 3.12 Å [2 more Si at 3.54 Å]. Ru has 4 Si at 2.36 Å, 4 Ru at 2.89 Å and 4 U at 3.12 Å. Si has 1 Si at 2.35 Å, 4 Ru at 2.36 Å and 4 U at 3.12 Å [1 more U at 3.54 Å].", "Formation energy: −0.683 eV per atom, from α-U (space group Cmcm), hcp Ru (space group P6_3/mmc) and Si (space group Fd-3m).", "Magnetism: antiferromagnetic, with no net moment. Spins are opposed in all of the U–U pairs at 4.09 Å and in half at 5.53 Å. The spins form alternating (110) layers, 2.9 Å apart. The moments within atomic spheres, whose radii are about 0.4 of each atom's shortest bond and so grow with it, are U ±1.69 μB.", "This is the lowest state found from five collinear starts. On the structure relaxed from parallel spins, rougher runs with fewer k-points give the states these energies in meV per U, by the share of U–U pairs that are opposed: this order (all at 4.09 Å and half at 5.53 Å), −12.8; parallel, 0; half at 4.09 Å and half at 5.53 Å, +8.1; none at 4.09 Å and all at 5.53 Å, +95. With each relaxed and with the full k-points, this state lies 17.3 meV per U below parallel spins. The list leaves out the state without moments, which lies at +113.", "Band gap (revPBE+D3): none, so it is a metal. The density of states at the Fermi level, averaged over about 0.1 eV, is 0.95 per eV per atom. Spin–orbit coupling, which is left out, splits the 5f bands of uranium, and DFT can miss strong correlation in them, so the real states at the Fermi level may be quite different."]}, "run_times": {"this_calculation": ["revPBE+D3 single point, 12 runs: from 3 s (5 atoms, 400 k-points, light settings) to 64 s (10 atoms, 576 k-points, spin-polarised) on 4 vCPUs, summing to 3.7 min.", "revPBE+D3 relaxation (5 atoms, 512 k-points, spin-polarised, 6 steps): 40 s on 4 vCPUs (AMD EPYC).", "revPBE+D3 relaxation (10 atoms, 240 k-points, spin-polarised, 5 steps): 22 s on 16 vCPUs (AMD EPYC).", "revPBE+D3 single point with band energies (10 atoms, 576 k-points, bands at 240 k-points, spin-polarised): 43 s on 16 vCPUs (Intel Xeon).", "s-dftd3, D3 dispersion energies at several volumes (5 atoms): 1 s on 4 vCPUs (Intel Xeon).", "Together these used 35 vCPU-minutes."]}}